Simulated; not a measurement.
{"formula": "Ru2Ge3", "space_group": "Pbcn", "property": "point defect", "of": {"defect": "C on Ge's site", "site": ["Ge", "8d", 0.074, 0.2158, 0.9591]}, "method": {"name": "HSE06 supercell at one k-point, with the atoms relaxed from where r²SCAN left them after a search in PBEsol, and corrected for its size, with r²SCAN's changes of energy in a larger supercell of 160 atoms", "program": "VASP 6.6.1, with our DFT code for the band gap and the permittivities, and pydefect 0.10.1 for the correction", "known_error": "This sort of defect wasn't checked systematically, but donors' levels deeper than 0.1 eV were 0.3 eV from measured ones on average, and anion vacancies' 0.5 eV; those tests had no larger supercell and no relaxation in the hybrid."}, "notes": ["An electron that might trap itself beside it wasn't sought. Only the nearest neighbours are listed, so longer bonds may be left out. An element's sites are numbered in the order in which the structure lists them.", "The remaining notes are on the crystal's structure and ground state.", "In an intermetallic compound, boride, carbide or silicide of a transition metal, the gap in r²SCAN can be too wide as well as too narrow."], "caution": "Some of these results are doubtful; see the notes after them.", "values": {"host_band_gap_eV": 0.87}, "structure": {"cell": {"a": 11.462, "b": 9.248, "c": 5.726}, "sites": [["Ru", "4c", 0, 0.0434, 0.25], ["Ru", "4c", 0, 0.5741, 0.25], ["Ru", "8d", 0.2462, 0.1877, 0.2414], ["Ge", "8d", 0.074, 0.2158, 0.9591], ["Ge", "8d", 0.1344, 0.3989, 0.4025], ["Ge", "8d", 0.1749, 0.0666, 0.5878]], "relaxed_in": "r²SCAN", "starting_structure": "a calculated one from the Materials Project"}, "ground_state": {"method": "r²SCAN", "program": "our DFT code", "energy_above_hull_meV_per_atom": 0, "magnetic_order": "none"}, "notes_on_the_results": {"notes": ["Charges from +2 to −2 were calculated, in a supercell of 80 atoms whose images lie 10.9 Å apart. There, at one mean-value k-point, away from Γ, VASP relaxed 97 defect structures with PBEsol, and then, with r²SCAN, the best at each charge that the defect held. A relaxation stops, often at its first step in the second functional, once it is predicted to gain under 4 meV more in the first or 8 meV in the second, and that gain is counted. One that runs out of steps may have up to 50 meV left. The size correction (after Kumagai and Oba) uses a static permittivity of 57 to 106 by axis, from our DFT code's perturbation theory with r²SCAN. That functional gives this crystal a direct gap of only 0.53 eV, so the permittivity is a rough one, from a coarse k-mesh that avoids the points of high symmetry. Each of three sites of Ge had its own search through the charges. The numbers here are for the site Ge1, on which the defect costs least in r²SCAN, to within 0.1 eV, in mid-gap.", "VASP then relaxed the perfect cell and two of the defect's structures in HSE06, on the same lattice. The perfect cell's atoms moved by up to 0.01 Å, which gained 0.01 eV, and the defect's structures were given the same moves beforehand. The valence-band top is the perfect cell's highest level, moved by r²SCAN's step from its k-point to the true top, and the gap of 0.9 eV is HSE06's by our DFT code.", "A charge of −2 isn't counted, since its last carriers are probably the band's own, which only so small a cell holds near the defect.", "With r²SCAN, VASP also relaxed the states that are stable or nearly so in a larger supercell, of 160 atoms whose images lie 14.7 Å apart, and corrected them likewise. That changed their energies by −0.01 eV at 0 and −0.02 eV at −2. HSE06 wasn't run in that cell, and its energies at those charges are given the same changes.", "As the Fermi level rises through the gap, the defect's charge seems to go from 0 to −2. (0/−2) isn't settled: at a charge of −1, its hole might trap itself in so polar a crystal, and no distortion that would trap it was calculated. Whatever that state's energy, the charges 0 and −2 cross 0.74 eV above the valence-band top and 0.13 eV below the conduction-band bottom. The charge of 0 may not be stable at all, since the state at a charge of −1 may lie lower. No positive state was found to be stable in the gap.", "Counting from the valence-band top, the study from r²SCAN's energies, in the same gap, has no level in the gap.", "At a charge of 0, it has 4 Ru at 2.03 to 2.73 Å and 1 Ge at 3.09 Å, where Ge had 5 Ru at 2.43 to 2.82 Å and 3 Ge at 2.78 to 2.95 Å (of which 1 Ru is now 3.30 Å away and 2 Ge are now 3.11 to 3.17 Å away), and lies 0.5 Å off the site. At a charge of −2, it has 3 Ru at 1.97 to 2.22 Å and 1 Ge at 3.04 Å, where Ge had 5 Ru at 2.43 to 2.82 Å and 3 Ge at 2.78 to 2.95 Å (of which 2 Ru are now 2.89 to 3.26 Å away and 2 Ge are now 3.16 to 3.19 Å away), and lies 0.5 Å off the site.", "The defect's own relaxation in HSE06 gained 0.02 eV at 0 and 0.02 eV at −2.", "The levels on the other sites are only for information, and are from r²SCAN's energies in the first supercell, counted from HSE06's valence-band top. On Ge2 it costs 0.07 eV more in mid-gap, and has no level in the gap. On Ge3 it costs 0.06 eV more in mid-gap, and has no level in the gap."]}, "run_times": {"this_property": ["Our DFT code, r²SCAN single point (40 atoms, 16 k-points): 32 s on 4 vCPUs (AMD EPYC).", "Our DFT code, HSE06 single point with band energies (40 atoms, 16 k-points, bands at 4 k-points): 6.2 min on 32 vCPUs (AMD EPYC).", "Our DFT code, r²SCAN single point with band energies (40 atoms, 32 k-points, bands at 4 k-points): 18 s on 16 vCPUs (AMD EPYC).", "Our DFT code, r²SCAN DFPT permittivity and Born charges with their ground state (40 atoms, 16 k-points): 25 min on 16 vCPUs (AMD EPYC).", "Our DFT code, r²SCAN DFPT Γ-point phonons with their ground state (40 atoms, 16 k-points): 6.5 h on 16 vCPUs (AMD EPYC).", "pydefect, finite-size charge corrections, 91 runs: 2 to 4 s each on 4 vCPUs, summing to 3.2 min.", "Its runs, timed or not, include those on the perfect crystal, and the semilocal search for the defect's structures."]}}